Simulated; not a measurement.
{"formula": "Sr5In9", "space_group": "R-3m", "property": "electric field gradients and quadrupole couplings", "method": {"name": "r²SCAN", "program": "dft", "known_error": "In our tests on 74 crystals, 83 quadrupole couplings of various elements lay typically 10% from the measured ones, and within 25% four times in five, though small ones can be far off."}, "notes": ["Spin–orbit coupling is left out, which can move the gradients at and beside In. In our tests it moved some heavy elements' by next to nothing, and Bi's in Bi₂Se₃ by over half."], "caution": "Some of these results are doubtful; see the notes after them.", "structure": {"cell": {"a": 6.259, "c": 37.468}, "sites": [["Sr", "3a", 0, 0, 0], ["Sr", "6c", 0, 0, 0.183], ["Sr", "6c", 0, 0, 0.2823], ["In", "3b", 0, 0, 0.5], ["In", "6c", 0, 0, 0.3701], ["In", "18h", 0.1609, 0.8391, 0.0998]], "relaxed_in": "r²SCAN", "starting_structure": "a guess, made by putting other elements into another crystal's structure, and relaxing or resizing it with learned potentials"}, "values": {"sites": null}, "ground_state": {"method": "r²SCAN", "program": "dft", "energy_above_hull_meV_per_atom": 80, "magnetic_order": "none"}, "notes_on_the_results": {"notes": ["The gradients are for atoms at rest. Vzz is the tensor's principal value of largest size, in 10²¹ V/m², and η its asymmetry. C_Q is the size of eQVzz/h, for ¹¹⁵In, which has spin 9/2 and Q = +772 mb (Stone, IAEA, INDC(NDS)-0833, 2021). A site's number counts its element's sites in the structure's order. None is given as a value, since a gradient at In didn't settle.", "At In1, Vzz = +2.77 along c and η = 0, so ¹¹⁵In has C_Q = 51.8 MHz and its highest NQR line at 8.63 MHz. A coarser mesh of k-points changes it by 14%.", "The gradient at In2 didn't settle, since its Vzz of about +0.65 changes by 0.22 on a coarser mesh of k-points.", "At In3, Vzz = +7.41 at 71° to its shortest bond (to In) and η = 0.06, so ¹¹⁵In has C_Q = 138 MHz and its highest NQR line at 23.1 MHz.", "By Löwdin's projections, In1's p orbital along the axis of Vzz holds 0.62 electrons, and the two across it 0.74 each on average; In3's p orbital along the axis of Vzz holds 0.60 electrons, and the two across it 0.76 each on average. These counts move charge from anions to cations, so they compare only between sites with like neighbours, and to about 0.03 electron. In our tests an imbalance of under 0.2 electron followed the gradient poorly.", "Vzz at other sites: Sr1 +1.18, Sr2 +0.51, Sr3 +0.37.", "At another element's site that isn't called unsure, a coarser mesh of k-points may change the gradient by up to a quarter, or by 0.04 × 10²¹ V/m² where it is small."]}, "run_times": {"this_property": ["r²SCAN single point with electric field gradients, 2 runs (14 atoms): 9 s (256 k-points) and 11 s (500 k-points) on 16 vCPUs.", "r²SCAN single point (14 atoms, 256 k-points): 13 s on 16 vCPUs (AMD EPYC).", "Together these used 8.8 vCPU-minutes."]}}